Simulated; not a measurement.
{"formula": "NbPt6In", "space_group": "P4/mmm", "property": "relaxed structure and formation energy", "method": {"name": "r²SCAN", "program": "our DFT code", "known_error": "On alloys and other crystals with few anions or none in our tests, it missed measured formation enthalpies by 0.05 eV per atom and volumes by 1.5% on average. Its competing phases and elements may have used one too. Put on one zero, their energies agreed within 0.13 meV per atom in nine of ten, but about one magnetic run in fifty ended in another state."}, "notes": ["A learned potential took the relaxation's first steps, and DFT finished it. No distortion of lower symmetry was looked for, except any that an order of spins or orbitals brings, so the crystal may be unstable against one.", "The values with spin–orbit coupling rest on a further run, with no atom moved. All the others leave it out. In our tests on six compounds, our DFT code and VASP differed by 0.01 eV per atom on average in the coupling's effect on the formation energy.", "The hull is built from a list of measured and predicted phases of these elements, in the same method. Most of those were relaxed by a learned potential and then loosely by DFT, which in a few left the potential's cell as it was.", "In our tests the cohesive energies of 22 transition metals missed by 0.4 eV per atom on average, and a compound carries its elements' errors in proportion.", "The states at the Fermi level are averaged over about 0.1 eV.", "A label such as Pt1 counts that element's sites, in the structure's order.", "The formation energy is relative to bcc Nb, fcc Pt and tetragonal In.", "Our list of phases has no other structure of this formula, so none was compared."], "values": {"formation_energy_eV_per_atom": -0.621, "energy_above_hull_meV_per_atom": 0, "cohesive_energy_eV_per_atom": 5.99, "band_gap_eV": 0.0, "states_at_fermi_level_per_eV_per_atom": 0.15, "unenhanced_sommerfeld_coefficient_mJ_per_K2_per_mol_of_atoms": 0.36, "density_g_per_cm3": 17.96, "volume_Å3_per_atom": 15.93, "magnetic_order": "none", "formation_energy_with_spin_orbit_eV_per_atom": -0.593, "band_gap_with_spin_orbit_eV": 0.0, "states_at_fermi_level_with_spin_orbit_per_eV_per_atom": 0.15, "dimensions_of_bonding": 3, "is_polar": false, "nearest_neighbours_Å": {"Nb–Pt": 2.76, "Pt–Pt": 2.76, "Pt–In": 2.83}, "neighbours": {"Nb": "12 Pt (8 at 2.76 and 4 at 2.83 Å) [cuboctahedron]", "Pt1": "8 Pt at 2.76 Å and 4 Nb at 2.83 Å [cuboctahedron]", "Pt2": "4 In at 2.83 Å and 8 Pt at 2.89 Å [cuboctahedron]", "Pt3": "2 Nb at 2.76 Å, 8 Pt (2 at 2.76, 4 at 2.83 and 2 at 2.89 Å) and 2 In at 2.89 Å [cuboctahedron]", "In": "12 Pt (4 at 2.83 and 8 at 2.89 Å) [cuboctahedron]"}, "shortest_distances_of_other_pairs_Å": {"Nb–In": 3.99, "Nb–Nb": 4.0, "In–In": 4.0}, "lowest_mixture_of_other_formulas": [{"formula": "NbPt9In2", "space_group": "P4/mmm", "share_of_atoms": 0.75, "formation_energy_eV_per_atom": -0.573, "structure_is_from": "Alexandria"}, {"formula": "NbPt3", "space_group": "Pmmn", "share_of_atoms": 0.25, "formation_energy_eV_per_atom": -0.724, "structure_is_from": "the Materials Project"}], "energy_above_that_mixture_meV_per_atom": -11}, "structure": {"cell": {"a": 3.996, "c": 7.98}, "sites": [["Nb", "1a", 0, 0, 0], ["Pt", "1c", 0.5, 0.5, 0], ["Pt", "1d", 0.5, 0.5, 0.5], ["Pt", "4i", 0, 0.5, 0.239], ["In", "1b", 0, 0, 0.5]], "relaxed_in": "r²SCAN", "before_relaxation": {"source": "a calculated one from the Alexandria database", "space_group": "P4/mmm", "cell": {"a": 4.026, "c": 8.053}, "sites": [["Nb", "1a", 0, 0, 0], ["Pt", "1c", 0.5, 0.5, 0], ["Pt", "1d", 0.5, 0.5, 0.5], ["Pt", "4i", 0, 0.5, 0.2389], ["In", "1b", 0, 0, 0.5]]}}, "notes_on_the_results": {"notes": ["The relaxed crystal is itself among the listed phases, one from Alexandria.", "No lower state came from starting with parallel or opposed spins.", "Its electrons could fill whole bands, but these overlap the next by at least 1.31 eV."]}, "run_times": {"relaxation_and_ground_state": ["The learned potential PET-MAD, first guess at the structure, which DFT may not use (8 atoms): 10 s on 4 vCPUs (Intel Xeon).", "Our DFT code, r²SCAN single point, 10 runs: from 10 s (8 atoms, 294 k-points, light settings) to 31 s (16 atoms, 150 k-points, spin-polarised, light settings) on 4 vCPUs (AMD EPYC), summing to 2.9 min.", "Our DFT code, r²SCAN single point, 2 runs (16 atoms, spin-polarised, light settings): 13 s (150 k-points) and 14 s (196 k-points) on 16 vCPUs (AMD EPYC).", "Our DFT code, r²SCAN relaxation (8 atoms, 294 k-points, 5 steps): 21 s on 4 vCPUs (AMD EPYC).", "Our DFT code, r²SCAN single point with band energies (8 atoms, 384 k-points, bands at 178 k-points): 35 s on 4 vCPUs (AMD EPYC).", "Our DFT code, r²SCAN single point with density of states (8 atoms, 144 k-points, 1,152-point k-mesh for the density of states): 17 s on 4 vCPUs (AMD EPYC).", "Our DFT code, r²SCAN+SOC single point with density of states (8 atoms, 144 k-points, 1,152-point k-mesh for the density of states): 19 s on 16 vCPUs (AMD EPYC).", "Together these used 29 vCPU-minutes."]}}